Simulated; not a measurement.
{"property": "how strain changes a hop's barrier", "host": "zinc-blende GaP", "formula": "GaP", "defect": "Ti on a site of Ga paired with a vacancy of Ga", "symbol": "Ti_Ga–v_Ga", "method": "Plane-wave PAW DFT, in a supercell of 256 sites with one k-point away from Γ, Gaussian smearing of 0.01 eV and no symmetry, at 0 K and without vibrations, dispersion or spin–orbit coupling. The starts are the lowest form and the highest saddle of the lowest path for long-range travel that a search with elastic bands had found in r²SCAN, without strain and with an older build. That path keeps the vacancy within 5.4 Å of the guest. r²SCAN relaxed the atoms to 0.005 eV/Å without strain, and to 0.01 at each strain of the series. The saddle, to twice those forces, came from a minimum-mode search that tested its curvature and order once but not its ends, and was mostly followed by relaxations across that mode and our own Newton steps along it. HSE06 and PBEsol each moved the atoms again, without strain. Each method has its own lattice and elastic constants, and its cutoff's middle is 450 eV in r²SCAN, 390 eV in HSE06 and 390 eV in PBEsol. Each relaxed cell was searched for lower electronic states. A strained one starts from the unstrained structure and magnetic order, so another form may come lower under strain. Dipoles come from the stress less the perfect supercell's, averaged over the defect's own symmetry. Charged formation energies have Kumagai and Oba's correction, with r²SCAN's static permittivity and its slope in the strain. Their dipoles take the band edge's own slope, in place of the program's estimated offset. A barrier is a plain difference of energies.", "known_error": "This kind missed its check against measurements. The main methods missed five measured migration volumes, all small, by 93% of their mean size on average. Only one was in a host with a gap, germanium, where r²SCAN has the right sign but over twice the size. No saddle's anisotropy was checked. A migration volume can depend on the supercell's size, mostly in oxides and Ge. In r²SCAN a larger supercell changed 13 of 77 migration volumes by over 10% and 0.5 Å³, with a median of 19% among those. Ten of them were among the 32 in oxides, and two among the five in Ge.", "definitions": "Strain and stress are positive in tension. The conventional cell's a lies along x and its b in the plane of x and y, and tensors are listed as xx, yy, zz, yz, xz and xy. The elastic dipole is minus the formation energy's slope in the strain, with the atoms' chemical potentials fixed. The relaxation volume is that energy's slope in the pressure, where 1 Å³ is 6.24 meV/GPa. It's the crystal's change of volume at a fixed number of sites. An atom's listed neighbours are only its nearest, and may leave out bonds that are over about a tenth longer. So these volumes and the series leave out the new site that a vacancy's atom may take elsewhere, which its formation volume and enthalpy would include. A charged defect's values depend on where its electrons go, and have the Fermi level tied to the valence band's top unless they name the conduction band. Where a strain splits either edge, dipoles and slopes take its mean. The barrier is the saddle's energy over the lowest form's, which needn't lie beside it, and leaves out the defect's formation. The migration dipole is the saddle's less the mean over the lowest form's orientations, and a positive migration volume means that pressure raises the barrier. Under biaxial strain the crystal is a film on the named plane with a free face, and under uniaxial stress a bar along the named direction with free sides, both by linear elasticity. Slopes are for the printed orientation under each equivalent plane or direction. The series takes at each sign the one that lowers the energy most, as if the defect could turn, and does so for the form and the saddle separately, so it gives the easiest copy of this hop, which needn't be enough for long-range travel. The barrier's slopes hold only while a strain splits the lowest form's orientations by less than kT.", "notes": ["This charge needn't be the stable one at a given Fermi level."], "host_crystal": {"space_group": "F-43m", "a_b_c_Å": {"r²SCAN": [5.452, 5.452, 5.452], "HSE06": [5.465, 5.465, 5.465], "PBEsol": [5.438, 5.438, 5.438]}, "volume_per_atom_Å3": {"r²SCAN": 20.26, "HSE06": 20.4, "PBEsol": 20.1}, "bulk_modulus_GPa": {"r²SCAN": 88, "HSE06": 88, "PBEsol": 85}, "elastic_constants_in_r²SCAN_GPa": {"C11": 142, "C12": 61, "C44": 73}, "band_gap_eV": {"r²SCAN": 1.85, "HSE06": 2.27, "PBEsol": 1.46}, "gap_under_pressure_meV_per_GPa": {"r²SCAN": -19.1, "HSE06": -20.1, "PBEsol": -21.1}}, "lowest_form": {"charge": -2, "net_spin_μB": 0, "structure_in_r²SCAN": {"point_group_within_0.04_Å": "m", "in_words": "One Ti has 4 P at 2.29 to 2.44 Å, and lies on a site of Ga, which in the perfect crystal has 4 neighbours at a mean 2.36 Å. A site of Ga, which in the perfect crystal has 4 neighbours at a mean 2.36 Å, is empty, with 3 P at 2.13 to 2.15 Å and 1 P at 2.39 Å from its middle.", "nearest_atoms_Å": ["Ti -1.34 -1.34 0.01", "P 2.56 2.56 -1.25", "P 0.09 2.58 1.23", "P 2.58 0.09 1.23", "P -0.05 -0.05 -1.38", "P -2.77 0.03 1.39", "P 0.03 -2.77 1.39", "P -2.75 -2.75 -1.38"]}, "Bader_charges_and_volumes_in_r²SCAN": "Ti +1.60 e and 11.6 Å³; the perfect host's Ga +0.92 e and 14.7 Å³; the perfect host's P -0.92 e and 25.8 Å³", "elastic_dipole_eV": {"r²SCAN": [-3.8, -3.8, -3.3, -0.2, -0.2, -1.8], "HSE06": [-4.1, -4.1, -3.7, -0.1, -0.1, -1.6], "PBEsol": [-6.5, -6.5, -6.0, -0.1, -0.1, -1.5]}, "relaxation_volume_Å3": {"r²SCAN": -6.7, "HSE06": -7.2, "PBEsol": -11.9}, "relaxation_volume_with_the_Fermi_level_at_the_conduction_band_Å3": {"r²SCAN": -0.6, "HSE06": -0.8, "PBEsol": -5.2}}, "saddle": {"charge": -2, "net_spin_μB": 0, "structure_in_r²SCAN": {"point_group_within_0.04_Å": "1", "in_words": "One Ti has 4 P at 2.31 to 2.43 Å and 1 Ga at 3.00 Å, and lies on a site of Ga, which in the perfect crystal has 4 neighbours at a mean 2.36 Å. One Ga lies between the sites, with 1 P at 2.23 Å, 1 P at 2.47 Å and 1 Ti at 3.00 Å. A site of Ga, which in the perfect crystal has 4 neighbours at a mean 2.36 Å, is empty, with 1 P at 2.10 Å, 2 P at 2.26 to 2.40 Å and 1 P at 2.88 Å from its middle. A site of Ga, which in the perfect crystal has 4 neighbours at a mean 2.36 Å, is empty, with 2 P at 2.15 to 2.21 Å and 2 P at 2.38 Å from its middle. The host's other largest moves are P by 0.52 Å and Ga by 0.30 Å.", "nearest_atoms_Å": ["Ga 0.26 0.25 0.56", "Ti -1.94 -0.95 -1.10", "P 2.06 2.91 -2.31", "P 2.05 -2.27 2.89", "P 2.48 0.02 0.57", "P -0.50 2.88 0.31", "P -0.54 0.29 -2.45", "P -0.55 -2.30 0.19", "P -0.58 0.45 2.87", "P -3.29 0.45 0.36", "P -3.28 -2.40 -2.50", "Ga -2.03 1.93 1.79"]}, "Bader_charges_and_volumes_in_r²SCAN": "Ti +1.56 e and 11.2 Å³; Ga +0.85 e and 15.4 Å³", "elastic_dipole_eV": {"r²SCAN": [-0.1, -6.2, -4.0, 2.0, -1.4, -2.6], "HSE06": [-0.4, -6.8, -4.4, 2.1, -1.4, -2.2], "PBEsol": [-3.3, -7.7, -5.7, 1.8, -1.4, -2.5]}, "relaxation_volume_Å3": {"r²SCAN": -6.2, "HSE06": -7.0, "PBEsol": -10.5}, "relaxation_volume_with_the_Fermi_level_at_the_conduction_band_Å3": {"r²SCAN": -0.1, "HSE06": -0.6, "PBEsol": -3.7}}, "hop": {"largest_moves_between_its_ends": "Ga by (0.0, 2.6, -2.6) Å", "barrier_eV": {"r²SCAN": 1.96, "HSE06": 1.97, "PBEsol": 1.71}, "migration_dipole_eV": {"r²SCAN": [3.6, -2.5, -0.4, 2.0, -1.4, -2.6], "HSE06": [3.6, -2.9, -0.4, 2.1, -1.4, -2.2], "PBEsol": [3.0, -1.3, 0.6, 1.8, -1.4, -2.5]}, "migration_volume_Å3": {"r²SCAN": 0.5, "HSE06": 0.2, "PBEsol": 1.4}, "slopes_of_the_barrier": {"meV_per_%_of_biaxial_strain": {"(0 0 1)": {"r²SCAN": -15, "HSE06": -11, "PBEsol": -12}, "(0 1 0)": {"r²SCAN": -54, "HSE06": -56, "PBEsol": -48}, "(1 0 0)": {"r²SCAN": 59, "HSE06": 64, "PBEsol": 34}}, "meV_per_%_of_strain_under_uniaxial_stress": {"[1 1 0]": {"r²SCAN": 19, "HSE06": 18, "PBEsol": 20}, "[1 -1 0]": {"r²SCAN": -34, "HSE06": -28, "PBEsol": -31}, "[1 0 -1]": {"r²SCAN": -41, "HSE06": -42, "PBEsol": -38}, "[0 1 1]": {"r²SCAN": 9, "HSE06": 10, "PBEsol": -1}, "[0 1 -1]": {"r²SCAN": 49, "HSE06": 52, "PBEsol": 35}, "[1 0 1]": {"r²SCAN": -12, "HSE06": -14, "PBEsol": -9}}}, "classical_rates_with_an_assumed_prefactor_of_1e13_per_s": {"at_400_°C": {"log10_of_hops_per_s": {"r²SCAN": -1.7, "HSE06": -1.8, "PBEsol": 0.2}, "factor_at_1_GPa_of_pressure": {"r²SCAN": 0.95, "HSE06": 0.98, "PBEsol": 0.86}, "range_of_the_methods_in_decades": 1.9}}}, "agreement_of_the_methods": "Each of the defect's volumes and slopes has 3 methods. Of the 14 that aren't close to zero, they differ on the sign of 1 (the uniaxial slope for the barrier on [0 1 1]), and their range is a median 37% of the largest size.", "series_in_r²SCAN": {"hydrostatic_pressure": {"volume_change_%": [-1.5, 0.0, 1.5], "pressure_GPa": [1.36, 0.0, -1.27], "lowest_form": {"mean_distance_from_Ti_to_its_4_nearest_P_Å": [2.379, 2.387, 2.395], "mean_distance_from_an_empty_site_of_Ga_to_its_neighbours_Å": [2.165, 2.206, 2.247]}, "saddle": {"mean_distance_from_Ti_to_its_4_nearest_P_Å": [2.366, 2.372, 2.379], "mean_distance_from_an_empty_site_of_Ga_to_its_neighbours_less_any_that_has_left_its_site_Å": [2.317, 2.346, 2.375]}, "barrier_eV": [1.964, 1.961, 1.956]}, "biaxial_strain_on_(0 0 1)_unless_another_is_named": {"strain_%": [-2.0, -1.0, 0.0, 1.0, 2.0], "stress_GPa": [-3.24, -1.57, 0.0, 1.46, 2.83], "volume_change_per_unit_strain": 1.15, "lowest_form": {"plane": ["(0 0 1)", "(0 0 1)", null, "(0 1 0)", "(0 1 0)"], "mean_distance_from_Ti_to_its_4_nearest_P_Å": [2.378, 2.382, 2.387, 2.393, 2.4], "mean_distance_from_an_empty_site_of_Ga_to_its_neighbours_Å": [2.148, 2.177, 2.206, 2.239, 2.272]}, "saddle": {"plane": ["(1 0 0)", "(1 0 0)", null, "(0 1 0)", "(0 1 0)"], "mean_distance_from_Ti_to_its_4_nearest_P_Å": [2.362, 2.367, 2.372, 2.378, 2.383], "mean_distance_from_an_empty_site_of_Ga_to_its_neighbours_less_any_that_has_left_its_site_Å": [2.292, 2.321, 2.346, 2.367, 2.385]}, "barrier_eV": [1.843, 1.905, 1.961, 1.901, 1.836]}, "uniaxial_stress_along_[1 1 0]_unless_another_is_named": {"strain_%": [-1.0, 0.0, 1.0], "stress_GPa": [-1.52, 0.0, 1.45], "volume_change_per_unit_strain": 0.56, "lowest_form": {"direction": ["[1 1 0]", null, "[1 -1 0]"], "mean_distance_from_Ti_to_its_4_nearest_P_Å": [2.386, 2.387, 2.39], "mean_distance_from_an_empty_site_of_Ga_to_its_neighbours_Å": [2.193, 2.206, 2.222]}, "saddle": {"direction": ["[0 1 -1]", null, "[1 0 -1]"], "mean_distance_from_Ti_to_its_4_nearest_P_Å": [2.371, 2.372, 2.376], "mean_distance_from_an_empty_site_of_Ga_to_its_neighbours_less_any_that_has_left_its_site_Å": [2.33, 2.346, 2.357]}, "barrier_eV": [1.93, 1.961, 1.932]}}, "run_times": ["r²SCAN relaxation and search for lower states of the perfect supercell, in the DFT code (256 atoms): 176 s on 32 vCPUs (AMD EPYC).", "r²SCAN relaxation and search for lower states, in the DFT code (255 atoms): 325 s on 32 vCPUs (AMD EPYC).", "r²SCAN relaxations and searches for lower states under strain of the perfect supercell, in the DFT code, 8 runs (256 atoms): 316 to 649 s each on 32 vCPUs (AMD EPYC).", "r²SCAN relaxations and searches for lower states under strain, in the DFT code (255 atoms): 3,212 s on 32 vCPUs (Intel Xeon).", "r²SCAN saddle search and search for lower states, in the DFT code (255 atoms): 1,400 s on 32 vCPUs (AMD EPYC).", "r²SCAN saddle searches and searches for lower states under strain, in the DFT code (255 atoms): 4,887 s on 32 vCPUs (AMD EPYC).", "HSE06 relaxation and search for lower states of the perfect supercell, in the DFT code (256 atoms): 56 s on one H200.", "HSE06 relaxation and search for lower states, in the DFT code (255 atoms): 98 s on one H100.", "HSE06 saddle search and search for lower states, in the DFT code (255 atoms): 80 s on one H100.", "PBEsol relaxation and search for lower states of the perfect supercell, in the DFT code (256 atoms): 196 s on 16 vCPUs (AMD EPYC).", "PBEsol relaxation and search for lower states, in the DFT code (255 atoms): 764 s on 16 vCPUs (Intel Xeon).", "PBEsol saddle search and search for lower states, in the DFT code (255 atoms): 340 s on 16 vCPUs (AMD EPYC)."]}